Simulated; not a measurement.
{"formula": "SrCrO4", "space_group": "I4_1/a", "property": "point defect", "of": {"defect": "interstitial H"}, "method": {"name": "DD-RSH-CAM supercell at one k-point, with the atoms held where r²SCAN left them after a search in PBEsol, and corrected for its size", "program": "VASP 6.6.1, with our DFT code for the band gap and the permittivities, and pydefect 0.10.1 for the correction"}, "notes": ["Charges from +1 to −1 were calculated, in a supercell of 60 atoms whose images lie 10.3 Å apart. There, at one mean-value k-point, away from Γ, VASP relaxed eleven defect structures with PBEsol, and then, with r²SCAN, the best at each charge that the defect held. A relaxation stops, often at its first step in the second functional, once it is predicted to gain under 4 meV more in the first or 8 meV in the second, and that gain is counted. One that runs out of steps may have up to 50 meV left. The size correction (after Kumagai and Oba) uses a static permittivity of 8.1 to 12.0 by axis.", "VASP then ran DD-RSH-CAM on three of the defect's structures and on the perfect cell, with the atoms held. Those are the states that were stable in r²SCAN or might become so, and the hybrid hasn't tested any other charge. The valence-band top is the perfect cell's highest level, moved by r²SCAN's step from its k-point to the true top, and the gap of 5.7 eV is DD-RSH-CAM's by our DFT code. DD-RSH-CAM's share of exact exchange falls from 100% at short range to 28% at long range, which is the inverse of the crystal's electronic permittivity, and is half way between at 0.3 Å. Where a band edge is made of d levels whose shell isn't full, DD-RSH-CAM's gap can be far too wide: by 1 to 3 eV in the monoxides from MnO to NiO (Liu et al., 2020, J. Phys.: Condens. Matter 32, 015502). In our tests it is 0.7 eV too wide in TiO₂, whose shell is empty, and in LiCoO₂, whose cobalt has no moment, it is 6.5 eV where HSE06 gives 4.2.", "Only its likeliest places were calculated, so a lower one may have been missed. Only the nearest neighbours are listed, so longer bonds may be left out.", "The remaining notes are on the crystal's structure and ground state.", "In a chromate or an alkali metal's vanadate, the gap in r²SCAN can be too wide, as four were by 15 to 23% in our tests."], "caution": "Some of these results are doubtful; see the notes after them.", "values": {"host_band_gap_eV": 5.67, "transition_levels": [{"charges": "+1/0", "above_valence_band_eV": 2.33, "below_conduction_band_eV": 3.34}]}, "structure": {"origin_choice": 2, "cell": {"a": 5.189, "c": 12.325}, "sites": [["Sr", "4a", 0, 0.25, 0.125], ["Cr", "4b", 0, 0.25, 0.625], ["O", "16f", 0.1067, 0.0101, 0.6995]], "relaxed_in": "r²SCAN", "starting_structure": "a calculated one from the Open Quantum Materials Database"}, "ground_state": {"method": "r²SCAN", "program": "our DFT code", "energy_above_hull_meV_per_atom": 14, "magnetic_order": "none"}, "notes_on_the_results": {"notes": ["As the Fermi level rises through the gap, the defect's charge goes from +1 to 0. (+1/0) lies 2.33 eV above the valence-band top and 3.34 eV below the conduction-band bottom. No negative state was found to be stable in the gap.", "Counting from the valence-band top, the study from r²SCAN's energies, in HSE06's gap of 3.8 eV, has (+1/0) at 2.61 eV. That puts (+1/0) 1.24 eV below HSE06's conduction-band bottom.", "At a charge of +1, it has 1 O at 1.09 Å. At a charge of 0, with one unpaired electron and 79% of the atoms' spin on one Cr, it has 1 O at 1.02 Å.", "At a charge of +1, DD-RSH-CAM leaves a force of 1.4 eV/Å, net of any in the perfect cell, on an atom, so that state might gain up to some tenths of an eV by relaxing.", "The remaining notes are on the crystal's structure and ground state.", "The crystal lies 14 meV per atom above another structure of this formula, a measured one (COD 9014695) in space group P2_1/c."], "on_the_method": {"known_error": "This sort of defect wasn't checked systematically, but donors' levels deeper than 0.1 eV were 0.4 eV from measured ones on average, and anion vacancies' 0.2 eV."}}, "run_times": {"this_property": ["Our DFT code, r²SCAN DFPT permittivity and Born charges with their ground state (12 atoms, 128 k-points, further k-points of its own for the field's response): 9 s on 16 vCPUs (AMD EPYC).", "Our DFT code, RPA@r²SCAN dielectric matrix at one q-point with its ground state (12 atoms, 9 k-points, 692 empty bands, 150 eV screening cutoff): 8 s on 16 vCPUs (AMD EPYC).", "Our DFT code, DD-RSH-CAM single point (12 atoms, 75 k-points): 27 s on 16 vCPUs (Intel Xeon).", "Our DFT code, DD-RSH-CAM's screened stand-in single point with band energies (12 atoms, 75 k-points, bands at 2 k-points): 63 s on 16 vCPUs (Intel Xeon).", "Our DFT code, r²SCAN single point (12 atoms, 75 k-points): 6 s on 4 vCPUs (Intel Xeon 6975P-C).", "Our DFT code, HSE06 single point with band energies (12 atoms, 75 k-points, bands at 2 k-points): 30 s on 16 vCPUs (Intel Xeon).", "Our DFT code, r²SCAN single point with band energies (12 atoms, 128 k-points, bands at 4 k-points): 11 s on 4 vCPUs (Intel Xeon).", "Our DFT code, r²SCAN DFPT Γ-point phonons, permittivity and Born charges with their ground state (12 atoms, 128 k-points, further k-points of its own for the field's response): 23 s on 16 vCPUs (AMD EPYC).", "pydefect, finite-size charge corrections, 13 runs: 2 to 3 s each on 4 vCPUs (AMD EPYC), summing to 34 s.", "Its runs, timed or not, include those on the perfect crystal, and the semilocal search for the defect's structures."]}}